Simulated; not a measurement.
{"formula": "Cu2AsTeSe2", "space_group": "Cmc2_1", "property": "optical response and colour of a metal", "method": {"name": "r²SCAN", "program": "dft", "known_error": "In our tests on 21 metals, its reflectance near 633 nm missed the measured one by 4 percentage points in the median, but by 19 to 28 in copper, TiN and AuAl₂, and in an earlier test by 38 in VN."}, "notes": ["The spectrum is that of independent particles, without local fields or spin–orbit coupling. The free electrons' damping isn't calculated, but taken as 0.1 eV. The transitions between bands are smeared by 0.1 eV, and their lifetimes, which would smooth peaks and dips, are left out.", "A reflectance is a flat surface's at normal incidence, and the colour is that of its mirror reflection in daylight. They and ε are means over polarisations. The film is free-standing and has that mean ε, and the sunlight is AM1.5G. The sphere is far smaller than the wavelength, and a value for a range is a mean over photon energy.", "r²SCAN puts the filled d bands of Cu too high, so any transitions from them begin too low, in a true metal by some tenths of an eV.", "The lowest plasmon is taken as the first energy at which ε₁ rises through zero with an ε₂ under 2, or under 5 if that zero is sharp. The strongest peak of energy loss can lie far higher. Over 8 eV ε₁ often grazes zero, so the plasmon can be many eV wide, and another zero could have counted. Its energy hasn't been tested against measurement."], "structure": {"cell": {"a": 11.72, "b": 7.627, "c": 6.463}, "sites": [["Cu", "8b", 0.1826, 0.1489, 0], ["As", "4a", 0, 0.2979, 0.4562], ["Te", "4a", 0, 0.2861, 0.8599], ["Se", "8b", 0.1797, 0.1454, 0.3679]], "relaxed_in": "r²SCAN", "starting_structure": "a calculated one from the Alexandria database"}, "values": {"unscreened_plasma_energy_of_free_electrons_eV": 2.25, "least_unscreened_plasma_energy_over_polarisations_eV": 1.91, "polarisation_of_plasmon_and_onset": "along c", "lowest_plasmon_eV": 17.19, "interband_onset_eV": null, "reflectance_percent": {"450 nm": 43, "550 nm": 40, "633 nm": 35, "650 nm": 35}, "permittivity_at_633_nm": {"ε1": 9.3, "ε2": 9.1}, "interband_ε2": {"0.5 eV": 21, "0.75 eV": 9.5, "1 eV": 8.5, "1.25 eV": 6.7, "1.5 eV": 7.1, "2 eV": 9.2, "3 eV": 9.9, "5 eV": 6.2}, "colour_CIELAB": {"L*": 69, "a*": -4, "b*": -3, "C*": 5}, "sunlight_absorbed_by_an_opaque_piece_percent": 62, "daylight_through_a_10_nm_film_percent": 34, "width_of_hyperbolic_range_eV": 0.0, "absorption_of_a_small_sphere_in_water_um2_per_um3": {"400 to 700 nm": 14, "700 to 1350 nm": 6.2}, "mean_interband_ε2_from_800_to_2500_nm": 9.7}, "ground_state": {"method": "r²SCAN", "program": "dft", "energy_above_hull_meV_per_atom": 63, "magnetic_order": "none"}, "notes_on_the_results": {"notes": ["The free electrons' plasma energy is 2.25 eV (2.0 along a, 1.9 along b and 2.7 along c). The plasmon is given for light polarised along c, where the crystal conducts best. That polarisation's ε₁ first rises through zero at 0.81 eV, but with an ε₂ of 3.9 that is too damped to count as a plasmon. With such a loss a zero counts only if its width is under a fifth of its energy, and this one's width is 0.19 eV, which depends on the assumed damping. The lowest zero that is sharp, or has little loss, is the plasmon at 17.19 eV.", "Up to 8 eV, the mean ε₂ of the transitions between bands has local peaks of 14 at 2.4 eV and 8.4 at 5.8 eV. For light polarised along c, the ε₂ of the transitions between bands is already over 1 at 0.3 eV, the lowest energy that is looked at, so no onset is given. A clear window, in which it stays under 1 just above the plasmon, is looked for only where the plasmon lies under 5 eV.", "At 633 nm, by axis, ε is 12 + 13i along a, 6.0 + 6.2i along b and 10 + 7.9i along c. Depending on the polarisation, it reflects 42% along a, 28% along b and 34% along c, a contrast of 14 points.", "Between 0.5 and 5 eV, a small sphere of it in water absorbs with its most prominent peak at 4.00 eV, where its cross-section for each volume is 40 μm² per μm³ and ε is 0.66 + 6.0i for the polarisation that absorbs most. The sphere's plasmon needs ε₁ near −3.5 and a small ε₂.", "From 6.17 eV to 6.89 eV, ε₁ is negative for one polarisation and positive for another, and that is the widest of several such stretches. But to count as hyperbolic it has to be larger in size than ε₂ in both, and no such range is 0.05 eV wide. Within that stretch it comes nearest at 6.57 eV, where ε is −0.22 + 8.0i along a, 1.2 + 7.1i along b and −1.2 + 6.7i along c."]}, "run_times": {"this_property": ["r²SCAN single point with independent-particle optics (12 atoms, 240 k-points, 120-point k-mesh for the optics, 183 bands, k·p interpolation between the k-points): 6.7 min on 4 vCPUs (Intel Xeon)."]}}